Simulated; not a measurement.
{"material": "amorphous Ge₁₉Te₇₄S₇", "nominal_atomic_percent": {"Ge": 19.0, "S": 7.0, "Te": 74.0}, "how_its_cells_were_made": "A learned potential (a NEP) cooled 6 melts of about 100 atoms (starting temperature 1200 K) at 0.7 K/ps, under 0.3 GPa, and another, PET-MAD, annealed them. VASP, in r²SCAN+rVV10 without spin, then relaxed each glass's atoms and volume at 0 K. The melts were cooled under a load, which was chosen to bring six trial glasses near their measured densities. So fast a quench leaves more disorder than a real glass has, and the composition may really crystallise or unmix.", "cell": "Number 4 of 6. One cell's values scatter about the glass's.", "atoms_in_the_cell": {"Ge": 19, "S": 7, "Te": 74}, "structure": {"method": "A learned potential's quench, last relaxed in r²SCAN+rVV10 by our DFT code.", "cubic_cell_side_angstrom": 15.207, "positions_angstrom": {"Ge": [[13.39, 14.42, 10.27], [3.2, 13.9, 3.62], [13.16, 9.19, 1.96], [13.45, 9.28, 11.27], [11.95, 0.74, 7.54], [12.83, 7.55, 14.59], [1.64, 1.15, 6.02], [12.98, 0.52, 5.28], [12.24, 4.12, 12.75], [11.9, 15.0, 1.59], [8.95, 14.58, 10.2], [4.0, 1.03, 13.05], [15.2, 8.64, 4.72], [4.44, 2.09, 7.55], [7.29, 13.39, 3.23], [7.0, 6.87, 6.62], [5.7, 14.04, 6.77], [5.59, 4.83, 9.39], [14.62, 10.76, 7.87]], "S": [[13.64, 1.12, 8.93], [2.78, 0.66, 7.91], [14.48, 8.84, 0.02], [5.12, 2.62, 9.6], [11.3, 8.18, 0.89], [6.61, 4.75, 7.38], [6.07, 1.02, 6.35]], "Te": [[5.13, 11.28, 9.92], [13.57, 2.73, 4.04], [5.65, 7.27, 15.06], [7.27, 10.73, 13.79], [3.48, 6.39, 9.22], [5.54, 1.2, 1.42], [6.26, 14.87, 13.08], [0.34, 13.05, 8.89], [12.43, 1.58, 13.26], [13.92, 10.87, 5.35], [3.01, 6.86, 3.42], [1.91, 4.26, 12.63], [3.56, 12.71, 5.91], [2.14, 13.43, 15.02], [11.51, 11.56, 14.44], [1.17, 5.18, 2.22], [10.02, 13.23, 12.41], [4.28, 8.32, 11.15], [8.88, 10.91, 11.4], [9.22, 7.73, 7.72], [8.09, 8.03, 14.03], [15.17, 14.38, 5.69], [13.33, 13.43, 0.08], [7.23, 8.11, 10.07], [14.16, 11.45, 12.5], [13.8, 5.14, 14.58], [3.53, 4.29, 6.39], [0.0, 7.33, 11.38], [0.08, 0.61, 12.12], [9.02, 2.01, 10.43], [0.62, 2.91, 10.63], [11.41, 14.12, 3.99], [10.74, 13.78, 8.34], [10.68, 5.61, 2.4], [8.31, 9.54, 2.82], [5.66, 9.42, 4.3], [9.56, 3.71, 0.67], [4.73, 11.52, 12.6], [13.23, 1.99, 1.24], [7.0, 6.46, 4.04], [9.02, 12.1, 1.75], [3.15, 4.29, 0.43], [1.92, 8.62, 12.82], [1.97, 9.38, 3.16], [8.14, 0.7, 2.69], [1.01, 13.13, 2.32], [7.78, 12.88, 5.71], [5.06, 13.08, 1.9], [5.07, 8.61, 6.9], [1.58, 9.35, 8.27], [7.28, 5.6, 11.18], [2.68, 14.66, 11.51], [9.79, 4.87, 13.45], [5.47, 3.94, 2.11], [9.55, 15.04, 0.41], [10.44, 3.53, 4.19], [5.29, 9.79, 0.93], [1.3, 11.38, 11.01], [0.84, 3.58, 6.56], [7.58, 3.72, 4.43], [10.26, 2.72, 7.59], [12.4, 4.46, 7.81], [10.54, 9.95, 4.48], [12.47, 9.76, 8.92], [10.96, 7.45, 5.48], [0.53, 7.28, 6.83], [4.7, 3.53, 12.72], [11.42, 8.16, 12.46], [7.74, 2.01, 13.06], [6.1, 14.01, 9.39], [2.64, 1.11, 0.14], [12.05, 5.54, 10.37], [3.19, 1.32, 3.92], [13.77, 6.9, 3.47]]}}, "density": {"method": "The volume that VASP's r²SCAN+rVV10 gave after the learned potential's quench.", "known_error": "It was about 4% under the measured density in 32 chalcogenide glasses and films.", "g_per_cm3": 5.22}, "thermal_conductivity": {"method": "Calculated by the harmonic theory of Allen and Feldman, in r²SCAN+rVV10 without spin, by our plane-wave PAW DFT code. That relaxed the cell's atoms again at its volume, to 0.003 eV/Å, and found its force constants by perturbation theory, at 300 eV and Γ. They were interpolated to 4×4×4 wavevectors. The long-ranged forces of the Born charges are left out in this cell, where the filled and empty levels at that k-point, which may be a defect's, lie within 0.5 eV, and the levels there are smeared by 0.05 eV. A mode's diffusivity sums its couplings to the others by the heat flux, and we gave that sum's delta function a Gaussian's standard deviation of 0.28 meV, which is four spacings of the lower half of the modes. The modes have Bose–Einstein statistics, and the structure is frozen at every temperature. Anharmonicity, the long free paths of sound waves, any electrons' heat and a film's interfaces are left out.", "known_error": "It usually reads low, and it failed its check on changes. For about 35 chalcogenide glasses and films at room temperature, it gave a median of about 0.75 of the measured value, and 0.6 to 1.15 for eight in ten. Most bulk selenides read about 0.7, as did Ge₂Sb₂Te₅, the best-measured film, while one laboratory's films and two Te-rich glasses mostly read high. It followed the changes among bulk Ge–Ga–Se glasses, but among like tellurides it did worse than assuming none. Other temperatures are unchecked, and many such glasses soften or crystallise below 600 K.", "cautions": ["Some of these results are doubtful; see the notes after them."], "at_300_k_w_per_m_k": 0.123, "along_x_y_and_z_at_300_k_w_per_m_k": [0.114, 0.115, 0.141], "by_temperature_w_per_m_k": {"100 K": 0.118, "150 K": 0.121, "200 K": 0.122, "250 K": 0.123, "300 K": 0.123, "400 K": 0.124, "500 K": 0.124, "600 K": 0.124}, "notes_on_the_results": {"cautions": ["In this cell, some interpolated modes away from Γ are imaginary, and are left out."]}}, "run_times": ["r²SCAN+rVV10 relaxation, perturbation theory and Allen–Feldman sums in our DFT code (100 atoms): 2,895 s on 16 vCPUs (AMD EPYC)."]}